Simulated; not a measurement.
{"formula": "YbCl2", "space_group": "Pbca", "property": "relaxed structure and ground state", "method": {"name": "LAK", "program": "VASP 6.6.1", "in_general": "The crystal is relaxed with density functional theory in VASP, a plane-wave PAW code, using LAK, a meta-GGA functional, with spin. DFT starts from a learned potential's guess (PET-MAD or PET-OMat) where that lies near the starting structure, and from the starting structure too where the guess goes far. A few collinear magnetic orders are tried wherever a moment survives, and the relaxation keeps the starting symmetry unless such an order lowers it. All this is at 0 K, for perfectly ordered crystals, without zero-point energy, spin–orbit coupling, a Hubbard U or long-range dispersion forces. VASP gives the energies, forces and stresses, and our own optimiser moves the atoms and the cell, with the stress corrected for the finite cutoff."}, "caution": "Some of these results are doubtful; see the notes after them.", "structure": {"cell": {"a": 6.711, "b": 13.101, "c": 6.906}, "sites": [["Yb", "8c", 0.2296, 0.1121, 0.0452], ["Cl", "8c", 0.0018, 0.0302, 0.7363], ["Cl", "8c", 0.1445, 0.7072, 0.3837]], "relaxed_in": "LAK", "starting_structure": "a calculated one from the Materials Project", "before_relaxation": {"space_group": "Pbca", "cell": {"a": 6.635, "b": 13.047, "c": 6.851}, "sites": [["Yb", "8c", 0.2323, 0.1123, 0.0446], ["Cl", "8c", 0.0001, 0.0276, 0.7378], ["Cl", "8c", 0.1372, 0.7086, 0.379]]}}, "values": {"volume_Å3_per_atom": 25.3, "density_g_per_cm3": 5.34, "formation_energy_eV_per_atom": -2.687, "band_gap_eV": 1.18, "least_direct_gap_eV": 1.18, "magnetic_order": "none"}, "notes_on_the_results": {"notes": ["Relaxed YbCl₂: space group Pbca, 24 atoms in the primitive cell, 25.30 Å³ per atom, 5.34 g/cm³", "Neighbours: Yb has 7 Cl at 2.75 to 2.91 Å. Cl1 has 4 Yb at 2.84 to 2.91 Å. Cl2 has 3 Yb (1 at 2.75, 1 at 2.78 and 1 at 2.85 Å).", "DFT ends in this structure both from the starting structure and from a learned potential's guess.", "Formation energy: −2.687 eV per atom, from fcc Yb (space group Fm-3m) and Cl₂ molecules.", "Magnetism: no moments survive from a start with parallel spins.", "Band gap (LAK): 1.18 eV, direct, at Γ. The valence bands are as high at the zone-boundary point k = (0.5, 0, 0), to within 0.01 eV. But LAK puts ytterbium's filled 4f states too high, so the real gap may be much wider. Here k is in the reciprocal axes of the conventional cell."], "on_the_method": {"caveats": ["The valence bands are as high at the zone-boundary point k = (0.5, 0, 0), to within 0.01 eV. But LAK puts ytterbium's filled 4f states too high, so the real gap may be much wider."]}}, "run_times": {"this_calculation": ["VASP, LAK single point, 2 runs (24 atoms, 8 k-points, spin-polarised, light settings): 26 to 35 min each on 4 vCPUs (AMD EPYC).", "VASP, LAK single point (24 atoms, 36 k-points): 8.9 min on 16 vCPUs (Intel Xeon).", "The learned potential PET-OMat, finite-difference Hessian to precondition DFT's relaxation, 4 runs (24 atoms): 11 to 13 s each on 4 vCPUs, summing to 47 s.", "VASP, LAK relaxation, unconverged, 2 runs (24 atoms, 26 steps): 3.5 h (8 k-points) and 4.3 h (18 k-points) on 16 vCPUs.", "VASP, LAK relaxation, 2 runs (24 atoms): 2.1 h (18 k-points, 17 steps) and 2.2 h (8 k-points, 16 steps) on 16 vCPUs (Intel Xeon).", "VASP, LAK single point with band energies (24 atoms, 18 k-points, bands at 72 k-points): 34 min on 16 vCPUs (Intel Xeon).", "Together these used 209 vCPU-hours."]}}